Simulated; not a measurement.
{"formula": "Sr9Cu2Zn4O14", "space_group": "C2/m", "property": "point defect", "of": {"defect": "Fe on Zn's site", "site": ["Zn", "4i", 0.3899, 0, 0.7972]}, "method": {"name": "DD-RSH-CAM supercell at one k-point, with the atoms held where r²SCAN left them after a search in PBEsol, and corrected for its size", "program": "VASP 6.6.1, with our DFT code for the band gap and the permittivities, and pydefect 0.10.1 for the correction", "known_error": "Only four levels of V to Ni in semiconductors were checked, which were 0.5 eV from measured ones on average and up to 1.2."}, "notes": ["VASP then ran DD-RSH-CAM on two of the defect's structures and on the perfect cell, with the atoms held. Those are the states that were stable in r²SCAN or might become so, with any other spin that lay lowest in PBEsol but that neither of the two could hold, and the hybrid hasn't tested any other charge. The valence-band top is the perfect cell's highest level, moved by r²SCAN's step from its k-point to the true top, and the gap of 4.8 eV is DD-RSH-CAM's by our DFT code. DD-RSH-CAM's share of exact exchange falls from 100% at short range to 26% at long range, which is the inverse of the crystal's electronic permittivity, and is half way between at 0.4 Å. In our tests DD-RSH-CAM gives Cu₂O its measured gap, but makes those of CuCl, CuBr and CuI 0.5 to 0.8 eV too wide.", "Where Fe has a partly filled d or f shell, its levels are less sure, since its structures and spins come from semilocal functionals, and a hybrid too can misplace such a shell.", "An electron that might trap itself beside it wasn't sought. Only the nearest neighbours are listed, so longer bonds may be left out.", "The remaining notes are on the crystal's structure and ground state.", "r²SCAN binds monovalent Cu in oxides too weakly against divalent Cu and the metal, by about 0.1 eV for each Cu atom in our test against measurement. So it makes Cu₂O unstable against CuO and Cu, though the real one is stable.", "r²SCAN puts Cu's and Ag's filled d levels too high, so such a compound's gap is typically 0.8 to 1.5 eV too narrow, and can close."], "structure": {"cell": {"a": 22.109, "b": 3.614, "c": 11.298, "beta": 98.62}, "sites": [["Sr", "2a", 0, 0, 0], ["Sr", "4i", 0.0096, 0, 0.3087], ["Sr", "4i", 0.1866, 0, 0.3977], ["Sr", "4i", 0.1862, 0, 0.7251], ["Sr", "4i", 0.1934, 0, 0.0703], ["Cu", "4i", 0.3933, 0, 0.1238], ["Zn", "4i", 0.3899, 0, 0.7972], ["Zn", "4i", 0.3975, 0, 0.4616], ["O", "4i", 0.0811, 0, 0.5906], ["O", "4i", 0.0936, 0, 0.1437], ["O", "4i", 0.2974, 0, 0.7689], ["O", "4i", 0.3033, 0, 0.4297], ["O", "4i", 0.3095, 0, 0.0986], ["O", "4i", 0.4114, 0, 0.6355], ["O", "4i", 0.4748, 0, 0.1497]], "relaxed_in": "r²SCAN", "starting_structure": "a measured one from the Crystallography Open Database"}, "values": {"host_band_gap_eV": 4.79, "stable_charges": [1, 0], "transition_levels": [{"charges": "+1/0", "above_valence_band_eV": 3.53, "below_conduction_band_eV": 1.26}]}, "ground_state": {"method": "r²SCAN", "program": "our DFT code", "energy_above_hull_meV_per_atom": 2, "magnetic_order": "none"}, "notes_on_the_results": {"notes": ["Charges from +2 to −2 were calculated, in a supercell of 87 atoms whose images lie 10.8 Å apart. There, at one mean-value k-point, away from Γ, VASP relaxed 27 defect structures with PBEsol, and then, with r²SCAN, the best at each charge that the defect held. A relaxation stops, often at its first step in the second functional, once it is predicted to gain under 4 meV more in the first or 8 meV in the second, and that gain is counted. One that runs out of steps may have up to 50 meV left. The size correction (after Kumagai and Oba) uses a static permittivity of 12.0 to 13.2 by axis. Of two sites it is on the one that is lowest at a charge of 0, by 0.20 eV in PBEsol. Its other charges were started only there, and on another site its levels may differ.", "As the Fermi level rises through the gap, the defect's charge goes from +1 to 0. (+1/0) lies 3.53 eV above the valence-band top and 1.26 eV below the conduction-band bottom. No negative state was found to be stable in the gap.", "Counting from the valence-band top, the study from r²SCAN's energies, in HSE06's gap of 3.6 eV, has (+1/0) at 2.63 eV. That puts (+1/0) 1.00 eV below HSE06's conduction-band bottom.", "At a charge of 0, with four unpaired electrons and 94% of the atoms' spin on one Fe, it has 4 O at 1.90 to 2.13 Å, where Zn had 4 O at 1.94 to 2.02 Å. At a charge of +1, with five unpaired electrons and 87% of the atoms' spin on one Fe, it has 4 O at 1.86 to 1.91 Å, where Zn had 4 O at 1.94 to 2.02 Å."]}, "run_times": {"this_property": ["Our DFT code, r²SCAN DFPT permittivity and Born charges with their ground state (29 atoms, 40 k-points, further k-points of its own for the field's response): 59 s on 16 vCPUs (AMD EPYC).", "Our DFT code, RPA@r²SCAN dielectric matrix at one q-point with its ground state (29 atoms, 3 k-points, 1,862 empty bands, 150 eV screening cutoff): 78 s on 16 vCPUs (AMD EPYC).", "Our DFT code, DD-RSH-CAM single point (29 atoms, 40 k-points): 3.6 min on 32 vCPUs (AMD EPYC).", "Our DFT code, DD-RSH-CAM's screened stand-in single point with band energies (29 atoms, 40 k-points, bands at 2 k-points): 6.6 min on 32 vCPUs (Intel Xeon).", "Our DFT code, r²SCAN single point (29 atoms, 40 k-points): 28 s on 4 vCPUs (AMD EPYC).", "Our DFT code, HSE06 single point with band energies (29 atoms, 40 k-points, bands at 2 k-points): 4.3 min on 32 vCPUs (AMD EPYC).", "Our DFT code, r²SCAN single point with band energies (29 atoms, 60 k-points, bands at 4 k-points): 11 s on 16 vCPUs (AMD EPYC).", "Our DFT code, r²SCAN DFPT Γ-point phonons, permittivity and Born charges with their ground state (29 atoms, 40 k-points, further k-points of its own for the field's response): 3.1 min on 16 vCPUs (AMD EPYC).", "pydefect, finite-size charge corrections, 26 runs: 2 to 4 s each on 4 vCPUs (AMD EPYC), summing to 63 s.", "Its runs, timed or not, include those on the perfect crystal, and the semilocal search for the defect's structures."]}}